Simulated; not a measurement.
{"formula": "MgAl2Te2Se2", "space_group": "P1", "property": "piezoelectric response", "method": {"name": "r²SCAN+rVV10, from the Berry phases and stresses of strained cells, the Born charges and the vibrations at Γ, at 0 K, with the response to a field in r²SCAN", "program": "dft", "known_error": "In our tests of r²SCAN on three crystals like wurtzite, d₃₃ was 2 to 20% from the measured one, and a soft crystal's coefficients, or those whose electrons' and atoms' parts largely cancel, can be much further off."}, "notes": ["The coefficients are the independent ones of one domain, in Voigt's notation, with x along a and y in the plane of a and b. e is for a held strain, and d for a free crystal. Both change sign in the inverted crystal.", "The values leave out spin–orbit coupling.", "The remaining notes are on the crystal's structure and ground state.", "The gap in r²SCAN+rVV10 is typically 20 to 30% too narrow, by our tests."], "values": {"largest_longitudinal_e_C_per_m2": 0.23, "largest_longitudinal_d_pC_per_N": 4.1, "largest_shear_d_pC_per_N": 8.1, "size_of_hydrostatic_d_pC_per_N": 0.7, "largest_longitudinal_g_mV_m_per_N": 55.3, "largest_thickness_coupling_k2_percent": 0.9, "largest_shear_thickness_coupling_k2_percent": 1.6, "largest_clamped_film_e31f_C_per_m2": 0.17, "largest_harvesting_figure_GPa": 0.4, "e_C_per_m2": {"e11": 0.03, "e12": 0.03, "e13": 0.05, "e14": -0.13, "e15": -0.02, "e16": 0.0, "e21": -0.01, "e22": 0.04, "e23": 0.01, "e24": 0.01, "e25": -0.13, "e26": 0.01, "e31": -0.03, "e32": 0.02, "e33": -0.01, "e34": 0.04, "e35": 0.02, "e36": -0.16}, "d_pC_per_N": {"d11": 0.5, "d12": -0.6, "d13": 0.5, "d14": -4.4, "d15": -0.6, "d16": 0.5, "d21": -1.0, "d22": 1.4, "d23": 0.1, "d24": 0.8, "d25": -4.5, "d26": 0.2, "d31": -1.5, "d32": 1.7, "d33": -0.1, "d34": 1.9, "d35": 0.5, "d36": -7.4}}, "structure": {"cell": {"a": 5.94, "b": 6.008, "c": 6.936, "alpha": 114.33, "beta": 114.49, "gamma": 90.23}, "sites": [["Mg", "1a", 0, 0, 0], ["Al", "1a", 0.2729, 0.7729, 0.4965], ["Al", "1a", 0.4985, 0.5416, 0.9941], ["Te", "1a", 0.1174, 0.1567, 0.7205], ["Te", "1a", 0.8696, 0.4176, 0.2728], ["Se", "1a", 0.3982, 0.8901, 0.2565], ["Se", "1a", 0.6092, 0.6337, 0.7338]], "relaxed_in": "r²SCAN+rVV10", "starting_structure": "a calculated one from the Open Quantum Materials Database"}, "ground_state": {"method": "r²SCAN+rVV10", "program": "dft", "energy_above_hull_meV_per_atom": 15, "magnetic_order": "none"}, "notes_on_the_results": {"notes": ["Elastic constants, with the atoms free and no field: C₁₁ = 50.0, C₁₂ = 22.7, C₁₃ = 31.4, C₂₂ = 50.5, C₂₃ = 30.5, C₃₃ = 51.1, C₄₄ = 29.7, C₅₅ = 29.5 and C₆₆ = 23.0 GPa, among others.", "The longitudinal e is largest in size along (x, y, z) = (−0.59, −0.53, 0.60), at −0.23 C/m². Of that, +0.49 comes from the electrons with the atoms held, and −0.72 from the atoms' shifts.", "A plate's most nearly longitudinal thickness vibration has a coupling k² of up to 0.9%, with the plate's normal along (x, y, z) = (−0.64, −0.52, 0.56). Along it, the static permittivity with the cell held is 7.9, and the stiffness against stretching is 75 GPa. A shear thickness vibration's k² is up to 1.6%, with the normal along (x, y, z) = (−0.68, 0.15, 0.72). Its motion is along (x, y, z) = (0.03, 0.99, −0.13), with an e of 0.17 C/m² in size and a stiffness at zero field of 23.6 GPa. The static permittivity along that normal is 8.1.", "In a film that its substrate holds in the plane, the transverse coefficient e₃₁,f, which is the charge on its faces for a stretch in the plane, is up to 0.17 C/m² in size, with the film's normal along (x, y, z) = (−0.02, 0.00, 1.00). With that normal, e₃₁,f is +0.17 C/m² for a stretch along (x, y, z) = (−0.64, 0.77, −0.01), against −0.17 for one across that. Of the +0.17, −0.44 comes from the electrons with the atoms held, and +0.61 from the atoms' shifts. The harvesting figure e₃₁,f²/ε is up to 0.40 GPa, with the normal along (x, y, z) = (−0.02, 0.00, 1.00), where the film's relative permittivity is 8.4.", "In size, the largest longitudinal d is 4.1 pC/N, along (x, y, z) = (−0.41, 0.72, 0.56). The largest voltage coefficient g of a plate with electrodes on its faces, which is d over the free crystal's permittivity, both along its normal, is 55.3 mV m/N, along (x, y, z) = (−0.61, −0.51, 0.60). The largest shear coefficient of any cut is 8.1 pC/N in size, with the field along (x, y, z) = (0.04, 0.00, 1.00), and the shear in the plane normal to the field. The hydrostatic coefficient, which is the polarisation that an equal pressure on all sides gives, is 0.7 pC/N in size."]}, "run_times": {"this_property": ["r²SCAN+rVV10 finite-difference Γ-point phonons with their ground state (7 atoms, 96 k-points): 3.7 min on 16 vCPUs (Intel Xeon).", "r²SCAN DFPT permittivity and Born charges with their ground state (7 atoms, 96 k-points, further k-points of its own for the field's response): 14 s on 16 vCPUs (AMD EPYC).", "r²SCAN+rVV10 single point with Berry-phase polarisation, 13 runs (7 atoms, 80 k-points): 26 to 96 s each on 4 vCPUs (Intel Xeon), summing to 10 min.", "Together these used 1.7 vCPU-hours."]}}